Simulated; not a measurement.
{"formula": "Fe5Rh6Zn", "space_group": "Immm", "property": "electric field gradients and quadrupole couplings", "method": {"name": "r²SCAN", "program": "dft", "known_error": "In our tests on 74 crystals, none a known magnet or with a U, 83 quadrupole couplings lay typically 10% from the measured ones, but small ones can be far off, and in four salts with nearly degenerate d orbitals Fe's Mössbauer splittings were mostly 1.6 to 3 times too large."}, "notes": ["The gradients are for atoms at rest. Vzz is the tensor's principal value of largest size. A coupling is the size of eQVzz/h, for the isotope's tabulated quadrupole moment Q (Stone, IAEA, INDC(NDS)-0833, 2021). A site's number counts its element's sites in the structure's order.", "The gradients are those of the magnetic state, whose order, uneven filling of the orbitals or slight distortion can give a site a gradient or an asymmetry that the structure's symmetry forbids. Where it makes a site's atoms differ, the largest is given. An NQR line leaves out the hyperfine field of that order, which would split it.", "The remaining notes are on the crystal's structure and ground state.", "r²SCAN puts the magnetic metals Cr, Fe and Co too low in energy beside many of their compounds, so one that has been made can seem unstable, most of all where that element is among its competing phases.", "r²SCAN can give a metal moments that are too large, or that the real one lacks, and can choose the wrong order."], "caution": "Some of these results are doubtful; see the notes after them.", "values": {"sites": {"Fe1": {"Vzz_1e21_V_per_m2": 1.55, "asymmetry": 0.34}, "Fe2": {"Vzz_1e21_V_per_m2": 0.38, "asymmetry": 0.83}, "Fe3": {"Vzz_1e21_V_per_m2": 0.32, "asymmetry": 0.32}, "Rh1": {"Vzz_1e21_V_per_m2": -0.58, "asymmetry": 0.09}, "Rh2": {"Vzz_1e21_V_per_m2": 0.24, "asymmetry": 0.17}, "Zn": {"Vzz_1e21_V_per_m2": -0.3, "asymmetry": 0.34, "Vzz_axis": "along a", "isotope": "67Zn", "quadrupole_coupling_size_MHz": 0.876, "highest_NQR_line_MHz": 0.257}}}, "structure": {"cell": {"a": 4.237, "b": 5.972, "c": 12.701}, "sites": [["Fe", "2a", 0, 0, 0], ["Fe", "4i", 0, 0, 0.3346], ["Fe", "4j", 0.5, 0, 0.1664], ["Rh", "4h", 0, 0.2533, 0.5], ["Rh", "8l", 0, 0.2483, 0.1684], ["Zn", "2d", 0.5, 0, 0.5]], "relaxed_in": "r²SCAN", "starting_structure": "a calculated one from the Alexandria database"}, "ground_state": {"method": "r²SCAN", "program": "dft", "energy_above_hull_meV_per_atom": 3, "magnetic_order": "ferromagnetic"}, "notes_on_the_results": {"notes": ["At Fe1, Fe2, Fe3, Rh1 and Rh2, a coarser mesh of k-points may change the gradient by up to a quarter, or by 0.04 × 10²¹ V/m² where it is small.", "Where the asymmetry is near 1, Vzz's sign and axis say little.", "The remaining notes are on the crystal's structure and ground state.", "The ground state leaves out spin–orbit coupling, which is strong on Rh, and can change or remove the moments, and with them the order and any gap."]}, "run_times": {"this_property": ["r²SCAN single point with electric field gradients, 2 runs (12 atoms, spin-polarised): 36 s (540 k-points) and 69 s (1,125 k-points) on 16 vCPUs (AMD EPYC)."]}}